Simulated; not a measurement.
{"step": "BH3* + F* → BH2* + HF*", "face": "Rh(111)", "about": "Part of a network of reactions for the thermal atomic layer deposition of Rh on itself. The slab was cut from the crystal at rev-vdW-DF2's lattice (a = 3.811 Å), and is 6.6 Å thick, with its lowest 50% of atoms held. In rev-vdW-DF2's tests of this slab with Cl, CO and an adatom, a finer k-mesh than the energies' moved an energy of adsorption by up to 0.01 eV (0.6%), a wider cell (where the site was the same) by 0.04 eV (2.1%), and more held layers by 0.06 eV (3.0%), where the percentages are of those energies' mean size. The clean slab has no moment in rev-vdW-DF2, but r²SCAN+rVV10 has a magnetic state that is 3 meV an atom lower, which isn't used.", "method": "Plane-wave PAW DFT in our DFT code. rev-vdW-DF2 made the structures and vibrations, from starts that learned potentials proposed, and r²SCAN+rVV10, optB88-vdW and RPBE are single points on those structures. optB88-vdW is close kin to rev-vdW-DF2, so their agreement shows little, and RPBE has no dispersion, so it binds large fragments too weakly. A star marks what is adsorbed. Each fragment is alone in its cell on a clean face, where a film that grows is crowded and rough. Energies are electronic, with no zero-point energy unless they say so. The slab is Rh64, with its lowest 32 atoms held, in a cell of 1.01 nm² by 22.5 Å, with a dipole correction. Its k-mesh is 2×2 shifted for structures and 3×3 shifted for energies, which are extrapolated from a Gaussian smearing of 0.2 eV. Each energy had a search for lower electronic states. rev-vdW-DF2's also tested for a magnet, and the other methods have spin only where it found one. Reactants and products are each at their lowest found, and apart, from runs that aren't among those timed here.", "search": "The learned potential PET-MAD began 36 scans and 80 guesses with the bonds half made, and refined the lowest.", "known_errors": ["Against 9 binding energies of H, O and small molecules on Ru, Rh and Ir, derived from measurements, the mean absolute error was 0.33 eV (29% of the mean size) in rev-vdW-DF2, 0.49 (43%) in r²SCAN+rVV10, 0.33 (29%) in optB88-vdW and 0.29 (25%) in RPBE. In rev-vdW-DF2, all of them were too strong. RPBE's error is mostly that of NH₃ and two alkanes, which it binds too weakly or not at all. In rev-vdW-DF2, 7 differences between them of over 0.2 eV (0.61 on average) were 25% off, and 100% had the right sign. So rev-vdW-DF2 missed our pass mark (0.2 eV and 25%, with differences under 50% off and 85% right in sign). Trends between faces are barely tested. No measured case had a halogen, a precursor or a large ligand, or was on Mo or a compound.", "A random 162 steps were searched again on PET-MAD alone, about three times as hard and from another seed. In rev-vdW-DF2 its top was over 0.1 eV lower (about 14% of a typical barrier) in 24, and that much higher in 11. Only 10 of the lower ones were converged saddles that lead to the products, and those were at most 0.5 eV lower.", "As a test of the program alone, VASP made r²SCAN+rVV10 single points on the same structures for 1099 steps of smaller fragments without spin. Its barriers differed from our DFT code's by a mean 0.004 eV (0.6% of their mean size), and by at most 0.03."], "outcome": "Its barrier is unknown, which doesn't show that the step is slow. The search with the potential found no path from these reactants to these products.", "reaction_energy_eV": {"rev-vdW-DF2": 0.09, "r²SCAN+rVV10": 0.35, "optB88-vdW": 0.07, "RPBE": -0.3, "range": "0.65 eV, 321% of their mean size (0.28 eV without RPBE)", "signs": "differ, but only by RPBE's"}, "run_times": ["a search for a fragment's poses with the learned potential PET-MAD (68 atoms): 117 s on 16 vCPUs (AMD EPYC).", "a search for a step's saddles with the learned potential PET-MAD (69 atoms): 3,540 s on 16 vCPUs (Intel Xeon)."]}